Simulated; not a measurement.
{"material": "amorphous Si₆₉Zr₁₅Y₉B₇ oxide", "family": "silicate glasses and oxynitrides", "design": {"base": "Si", "second": "B", "second_percent": 7, "third": "Y", "third_percent": 9, "fourth": "Zr", "fourth_percent": 15, "nitrogen": 0}, "nominal_atomic_percent": {"B": 2.4, "O": 65.75, "Si": 23.63, "Y": 3.08, "Zr": 5.14}, "method": "One cell of this glass, which learned potentials quenched from the melt and DFT then relaxed. One cell's values scatter about the glass's. Springs kept the hot anions from pairing. So fast a quench leaves more disorder than a real glass has, and the composition may really crystallise or unmix. VASP then calculated the cells in r²SCAN+rVV10 at one k-point, without spin. A cell counts as relaxed if no force is over 0.15 eV/Å. A learned potential proposes how the ions follow a strain or a field, and directions in which it slides are pinned. That can leave one cell's modulus a fifth too high. The moduli are Voigt's averages, an upper bound. Neighbours are counted within 1.32 times the cation's usual distance to its three nearest anions, and their means are over the cations. The mean bond length averages each kind of bond's median. The formation energy is from the elements' crystals and molecules, whose runs had their own cutoff and k-meshes, with no correction. The electrons' responses are plain r²SCAN's. The spectrum is of independent electrons on a finer mesh, with the empty bands raised by HSE06's shift. Tauc's line is fitted where α is 30,000 to 200,000 per cm, and no gap is given where it ends well below the cells' lowest transitions. The index is at 633 nm, from ε∞ in a finite field, with that spectrum's dispersion.", "check_against_measurements": {"summary": "Against measurements on dense films and bulk glasses of oxides and oxynitrides, this method's mean error, and its root-mean-square error in a change, were: density 1% low and 5% (45 cases); Young's modulus 18% low and 21% (29 cases); index 1% high and 3% (34 cases); dielectric constant κ 3% low and 37% (76 cases); Tauc gap 13% low and 23% (31 cases, and 1 with no value). Over amorphous materials of all sorts, they were 1% high and 2% for 50 bond lengths, and 1% high and 13% for 53 coordination numbers. No formation energy or thermal conductivity was compared.", "properties": {"density": {"bar": "met", "least_change_taken_as_resolved": "12%"}, "Young's modulus": {"bar": "missed, with an error in a change of 21% (23% among films), against a bar of 11% and 64% for predicting no change", "least_change_taken_as_resolved": "26%"}, "refractive index": {"bar": "missed, with an error in a change of 4.1% among films, against a bar of 3.5% and 19% for predicting no change", "least_change_taken_as_resolved": "7%"}, "dielectric constant κ": {"bar": "missed, with an error in a change of 37% (45% among films), against a bar of 15% and 90% for predicting no change", "least_change_taken_as_resolved": "45%"}, "Tauc gap": {"bar": "missed, with an error in a change of 23%, against a bar of 9% and 39% for predicting no change", "least_change_taken_as_resolved": "26%"}, "mean bond length": {"bar": "missed, with an error in a change of 2.7% among films, against a bar of 2% and 22% for predicting no change", "least_change_taken_as_resolved": "4%"}, "mean coordination number": {"bar": "missed, with an error in a change of 13% (15% among films), against a bar of 10% and 69% for predicting no change", "least_change_taken_as_resolved": "17%"}}}, "atoms_in_the_cell": {"B": 3, "O": 67, "Si": 24, "Y": 3, "Zr": 5}, "density_g_per_cm3": 3.008, "youngs_modulus_gpa": 81.574, "mean_coordination": 4.429, "mean_bond_length_angstrom": 1.793, "formation_energy_ev_per_atom": -3.096, "bulk_modulus_gpa": 47.771, "shear_modulus_gpa": 33.558, "failures": [], "structure_from_the_learned_potential": {"cubic_cell_side_angstrom": 11.171, "positions_angstrom": {"B": [[6.293, 1.526, 1.131], [9.199, 5.473, 11.044], [8.168, 0.213, 1.842]], "O": [[3.672, 1.885, 6.639], [10.508, 1.509, 4.055], [7.723, 3.096, 9.365], [8.506, 10.219, 1.148], [8.772, 1.384, 1.271], [1.95, 10.993, 4.031], [10.754, 2.831, 0.39], [5.456, 2.11, 8.562], [0.688, 10.0, 9.361], [7.772, 6.347, 3.531], [3.567, 3.967, 7.983], [10.224, 8.847, 10.875], [6.724, 10.723, 5.903], [6.207, 6.945, 5.695], [3.932, 3.364, 3.429], [0.689, 7.823, 7.18], [3.798, 5.975, 9.967], [5.529, 9.933, 8.59], [1.324, 3.08, 3.436], [5.655, 3.85, 6.545], [1.208, 2.377, 5.852], [6.485, 6.895, 8.609], [8.557, 6.181, 10.051], [7.598, 8.468, 10.544], [10.287, 5.467, 7.471], [2.883, 10.217, 7.831], [10.501, 9.863, 4.218], [8.137, 4.589, 6.149], [1.277, 6.942, 9.629], [6.508, 3.865, 4.074], [9.671, 2.909, 7.573], [2.621, 7.257, 0.716], [6.601, 8.734, 3.709], [6.106, 6.372, 0.029], [8.38, 0.105, 3.334], [4.223, 5.007, 1.311], [4.322, 10.295, 4.484], [5.929, 2.677, 1.763], [2.393, 8.601, 5.253], [0.373, 10.441, 6.84], [5.461, 4.009, 10.343], [6.293, 1.504, 10.948], [10.971, 0.181, 0.408], [3.46, 8.542, 9.727], [10.467, 3.923, 5.233], [9.618, 1.356, 9.803], [8.429, 8.214, 5.485], [0.287, 7.214, 4.938], [7.975, 0.86, 7.945], [0.597, 7.979, 2.338], [3.04, 8.915, 2.71], [1.786, 5.92, 3.323], [9.427, 8.385, 7.911], [9.21, 0.074, 5.816], [7.493, 2.1, 5.712], [4.418, 8.142, 7.281], [1.552, 9.596, 0.594], [1.615, 4.348, 0.593], [5.347, 1.452, 4.04], [10.284, 5.92, 2.959], [8.65, 5.194, 1.095], [1.509, 1.11, 8.456], [10.493, 5.241, 10.653], [0.878, 3.701, 9.286], [2.598, 6.103, 6.27], [8.85, 7.693, 1.583], [6.63, 0.378, 1.85]], "Si": [[1.668, 7.337, 5.948], [1.364, 10.704, 8.069], [0.407, 3.989, 10.794], [0.235, 2.752, 4.584], [7.087, 6.989, 10.083], [1.977, 8.439, 1.612], [4.636, 2.879, 7.426], [0.263, 9.977, 10.895], [8.835, 6.275, 2.327], [9.665, 4.262, 6.618], [7.253, 7.508, 4.578], [9.99, 1.434, 0.21], [4.858, 5.331, 11.063], [9.759, 0.092, 4.248], [6.988, 3.623, 5.591], [6.221, 2.696, 9.86], [8.759, 8.834, 0.462], [8.783, 2.079, 8.66], [2.853, 9.681, 4.14], [7.802, 0.66, 6.365], [5.474, 2.88, 3.299], [2.732, 7.204, 10.258], [4.085, 9.279, 8.4], [0.419, 6.758, 3.367]], "Y": [[3.06, 1.512, 4.582], [4.623, 6.075, 7.139], [6.764, 8.679, 7.315]], "Zr": [[2.551, 4.453, 2.31], [1.798, 2.848, 7.744], [10.353, 8.989, 6.091], [6.174, 10.641, 3.897], [10.65, 7.017, 8.695]]}}, "structure_relaxed_by_dft": {"cubic_cell_side_angstrom": 11.135, "positions_angstrom": {"B": [[6.264, 1.501, 1.11], [9.158, 5.446, 11.004], [8.135, 0.205, 1.841]], "O": [[3.655, 1.879, 6.601], [10.455, 1.517, 4.032], [7.718, 3.097, 9.322], [8.488, 10.175, 1.156], [8.737, 1.382, 1.269], [1.903, 10.948, 3.999], [10.727, 2.839, 0.401], [5.451, 2.092, 8.516], [0.687, 9.983, 9.324], [7.723, 6.306, 3.506], [3.568, 3.959, 7.965], [10.196, 8.806, 10.824], [6.703, 10.683, 5.88], [6.183, 6.906, 5.678], [3.923, 3.352, 3.438], [0.668, 7.816, 7.181], [3.789, 5.944, 9.937], [5.546, 9.899, 8.575], [1.312, 3.081, 3.399], [5.638, 3.836, 6.507], [1.2, 2.357, 5.819], [6.446, 6.85, 8.577], [8.519, 6.159, 10.011], [7.569, 8.45, 10.492], [10.263, 5.472, 7.469], [2.888, 10.199, 7.811], [10.466, 9.818, 4.191], [8.116, 4.599, 6.144], [1.272, 6.932, 9.612], [6.515, 3.858, 4.042], [9.666, 2.903, 7.539], [2.623, 7.216, 0.73], [6.549, 8.69, 3.678], [6.088, 6.361, 0.049], [8.337, 0.101, 3.331], [4.235, 4.977, 1.327], [4.277, 10.293, 4.483], [5.898, 2.651, 1.743], [2.37, 8.56, 5.247], [0.386, 10.43, 6.801], [5.458, 3.993, 10.3], [6.286, 1.479, 10.891], [10.944, 0.178, 0.429], [3.466, 8.517, 9.704], [10.446, 3.938, 5.214], [9.615, 1.354, 9.773], [8.399, 8.18, 5.439], [0.253, 7.19, 4.94], [7.963, 0.849, 7.925], [0.583, 7.946, 2.336], [3.035, 8.869, 2.717], [1.787, 5.913, 3.349], [9.358, 8.377, 7.886], [9.187, 0.062, 5.799], [7.493, 2.101, 5.693], [4.411, 8.129, 7.248], [1.56, 9.552, 0.589], [1.625, 4.366, 0.592], [5.356, 1.45, 4.036], [10.24, 5.882, 2.945], [8.604, 5.138, 1.082], [1.511, 1.136, 8.437], [10.462, 5.248, 10.623], [0.867, 3.711, 9.25], [2.557, 6.065, 6.288], [8.816, 7.638, 1.553], [6.593, 0.352, 1.836]], "Si": [[1.636, 7.307, 5.951], [1.37, 10.694, 8.037], [0.414, 3.999, 10.763], [0.231, 2.753, 4.555], [7.054, 6.967, 10.047], [1.97, 8.397, 1.618], [4.623, 2.864, 7.391], [0.271, 9.946, 10.859], [8.789, 6.224, 2.308], [9.647, 4.271, 6.602], [7.212, 7.469, 4.551], [9.968, 1.439, 0.221], [4.851, 5.305, 11.035], [9.729, 0.09, 4.226], [6.979, 3.624, 5.568], [6.216, 2.681, 9.812], [8.727, 8.8, 0.453], [8.779, 2.071, 8.628], [2.819, 9.646, 4.137], [7.778, 0.658, 6.345], [5.466, 2.877, 3.283], [2.734, 7.18, 10.233], [4.092, 9.262, 8.378], [0.401, 6.727, 3.37]], "Y": [[3.05, 1.481, 4.556], [4.607, 6.056, 7.125], [6.772, 8.643, 7.293]], "Zr": [[2.552, 4.451, 2.317], [1.782, 2.87, 7.705], [10.305, 8.974, 6.071], [6.141, 10.601, 3.874], [10.596, 7.022, 8.707]]}}, "run_times": ["melt and quench on the learned potential PET-MAD-S 1.6 (with VASP's single points, to correct its pressure), 6 runs (100 to 102 atoms): 5,758 to 8,012 s each on 4 vCPUs (AMD EPYC).", "r²SCAN+rVV10 relaxation in VASP, 6 runs (100 to 102 atoms): 337 to 1,349 s each on 16 vCPUs (AMD EPYC, Intel Xeon).", "r²SCAN response to a field in VASP, 4 runs (100 to 102 atoms): 1,146 to 2,161 s each on 16 vCPUs (AMD EPYC, Intel Xeon).", "r²SCAN+rVV10 force constants in VASP, 4 runs (100 to 102 atoms): 416 to 965 s each on 16 vCPUs (AMD EPYC, Intel Xeon).", "r²SCAN+rVV10 elastic constants in VASP, 6 runs (100 to 102 atoms): 692 to 1,207 s each on 16 vCPUs (AMD EPYC, Intel Xeon).", "HSE06 levels in VASP, 4 runs (100 to 102 atoms): 198 to 308 s each on 16 vCPUs (AMD EPYC, Intel Xeon).", "r²SCAN optical spectrum in VASP, 4 runs (100 to 102 atoms): 542 to 830 s each on 16 vCPUs (AMD EPYC, Intel Xeon).", "r²SCAN response to a field in VASP (again, by damped steps, as the Born charges had missed their sum rule), 2 runs (100 to 102 atoms): 1,642 to 3,893 s each on 16 vCPUs (AMD EPYC)."]}